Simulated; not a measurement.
{"material": "amorphous Ge₃₃Te₄₅Se₂₂", "nominal_atomic_percent": {"Ge": 33.0, "Se": 22.0, "Te": 45.0}, "how_its_cells_were_made": "A learned potential (a NEP) cooled 6 melts of about 100 atoms (starting temperature 1200 K) at 0.7 K/ps, under 0.3 GPa, and another, PET-MAD, annealed them. VASP, in r²SCAN+rVV10 without spin, then relaxed each glass's atoms and volume at 0 K. The melts were cooled under a load, which was chosen to bring six trial glasses near their measured densities. So fast a quench leaves more disorder than a real glass has, and the composition may really crystallise or unmix.", "cell": "Number 1 of 6. One cell's values scatter about the glass's.", "atoms_in_the_cell": {"Ge": 33, "Se": 22, "Te": 45}, "structure": {"method": "A learned potential's quench, last relaxed in r²SCAN+rVV10 by our DFT code.", "cubic_cell_side_angstrom": 14.713, "positions_angstrom": {"Ge": [[2.6, 9.94, 11.61], [2.48, 4.08, 3.96], [13.88, 3.99, 9.94], [0.27, 10.82, 2.94], [9.35, 5.09, 1.71], [0.51, 10.72, 7.99], [3.91, 0.2, 14.32], [7.94, 4.26, 13.31], [0.3, 8.34, 14.07], [4.91, 11.75, 7.47], [10.01, 0.15, 10.28], [13.82, 1.6, 9.26], [10.47, 7.97, 3.98], [5.15, 9.83, 10.42], [13.93, 10.45, 11.06], [13.97, 4.34, 1.43], [1.6, 7.31, 2.59], [9.6, 13.32, 1.36], [9.21, 4.98, 5.13], [5.89, 12.47, 1.22], [6.35, 2.41, 12.76], [5.74, 14.3, 5.13], [7.28, 0.13, 13.17], [12.12, 0.26, 2.14], [5.78, 3.07, 4.21], [4.61, 8.58, 14.04], [6.96, 14.43, 9.52], [2.74, 8.32, 6.78], [8.88, 7.61, 13.56], [11.68, 4.28, 13.48], [3.41, 8.88, 3.19], [2.33, 1.96, 11.3], [12.08, 5.48, 6.76]], "Se": [[0.52, 8.81, 6.21], [7.26, 5.61, 0.43], [14.35, 8.61, 2.28], [4.44, 8.09, 5.16], [1.24, 2.85, 2.28], [1.19, 5.98, 4.5], [5.11, 12.53, 9.69], [11.28, 14.32, 0.0], [4.59, 4.78, 3.1], [3.17, 10.21, 8.21], [2.53, 11.04, 3.66], [12.77, 10.59, 9.01], [3.64, 13.49, 1.46], [9.76, 2.91, 14.06], [8.5, 5.92, 11.71], [10.51, 13.76, 3.49], [4.93, 2.35, 0.01], [8.41, 6.91, 3.44], [4.75, 1.05, 3.53], [5.24, 13.6, 12.85], [3.8, 13.41, 6.18], [13.59, 3.03, 14.06]], "Te": [[5.25, 6.81, 10.18], [7.09, 10.61, 6.58], [4.0, 6.36, 12.71], [8.92, 13.17, 12.05], [14.36, 5.59, 7.96], [7.26, 0.93, 6.94], [14.39, 2.29, 4.56], [4.86, 2.37, 10.61], [10.76, 3.24, 7.22], [1.55, 0.73, 9.09], [7.55, 9.31, 9.02], [6.56, 9.73, 12.79], [1.67, 6.06, 0.31], [10.06, 10.82, 9.66], [7.55, 5.24, 7.25], [11.41, 6.53, 0.05], [1.19, 12.12, 11.0], [14.43, 12.11, 0.74], [8.26, 2.94, 3.66], [11.25, 9.71, 2.15], [2.25, 2.65, 6.11], [5.47, 3.29, 6.86], [14.66, 14.39, 2.25], [11.91, 2.74, 2.88], [9.31, 13.44, 8.13], [13.32, 11.62, 4.81], [0.31, 12.98, 6.44], [10.2, 7.06, 7.84], [7.44, 0.1, 1.13], [2.47, 10.1, 14.37], [5.55, 8.61, 1.76], [11.65, 4.84, 10.94], [12.35, 6.15, 4.23], [0.58, 8.18, 11.14], [1.35, 4.37, 11.31], [12.52, 0.14, 11.0], [12.2, 10.54, 13.03], [6.93, 12.4, 3.85], [9.02, 10.77, 0.91], [10.77, 8.68, 11.55], [12.72, 1.22, 6.88], [3.25, 6.22, 8.33], [8.58, 2.28, 10.09], [1.53, 0.71, 13.46], [10.52, 9.27, 6.23]]}}, "density": {"method": "The volume that VASP's r²SCAN+rVV10 gave after the learned potential's quench.", "known_error": "It was about 4% under the measured density in 32 chalcogenide glasses and films.", "g_per_cm3": 5.15}, "thermal_conductivity": {"method": "Calculated by the harmonic theory of Allen and Feldman, in r²SCAN+rVV10 without spin, by our plane-wave PAW DFT code. That relaxed the cell's atoms again at its volume, to 0.003 eV/Å, and found its force constants by perturbation theory, at 300 eV and Γ. They were interpolated to 4×4×4 wavevectors, with the long-ranged forces of the Born charges. A mode's diffusivity sums its couplings to the others by the heat flux, and we gave that sum's delta function a Gaussian's standard deviation of 0.32 meV, which is four spacings of the lower half of the modes. The modes have Bose–Einstein statistics, and the structure is frozen at every temperature. Anharmonicity, the long free paths of sound waves, any electrons' heat and a film's interfaces are left out.", "known_error": "It usually reads low, and it failed its check on changes. For about 35 chalcogenide glasses and films at room temperature, it gave a median of about 0.75 of the measured value, and 0.6 to 1.15 for eight in ten. Most bulk selenides read about 0.7, as did Ge₂Sb₂Te₅, the best-measured film, while one laboratory's films and two Te-rich glasses mostly read high. It followed the changes among bulk Ge–Ga–Se glasses, but among like tellurides it did worse than assuming none. Other temperatures are unchecked, and many such glasses soften or crystallise below 600 K.", "at_300_k_w_per_m_k": 0.149, "along_x_y_and_z_at_300_k_w_per_m_k": [0.161, 0.133, 0.155], "by_temperature_w_per_m_k": {"100 K": 0.139, "150 K": 0.145, "200 K": 0.148, "250 K": 0.149, "300 K": 0.149, "400 K": 0.15, "500 K": 0.15, "600 K": 0.151}}, "dielectric_response": {"method": "Perturbation theory in r²SCAN+rVV10 by our DFT code, on one shifted k-point, with the ions' part from the harmonic modes at Γ. One soft mode can dominate that part in a cell.", "known_error": "These weren't checked against measurements, and defect levels in a quenched cell's gap can inflate them. In 99 chalcogenide cells the electronic constant was a median 6% above that of a method in VASP, and the static one 9%. In this cell, the program warned that the k-points may be too few for this response.", "electronic_dielectric_constant": 15.1, "static_dielectric_constant": 40.8, "mean_born_charges_e": {"Ge": 2.38, "Se": -1.91, "Te": -0.81}}, "run_times": ["r²SCAN+rVV10 relaxation, perturbation theory with a field and Allen–Feldman sums in our DFT code (100 atoms): 1,162 s on 16 vCPUs (AMD EPYC)."]}